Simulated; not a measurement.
{"formula": "K2PoCl8", "space_group": "C2/m", "property": "refractive index and optical absorption", "method": {"name": "r²SCAN+rVV10 by independent particles, moved to HSE06's gap, without excitons, local fields, phonons or spin–orbit coupling", "program": "dft", "known_error": "In our tests on 54 crystals with direct gaps over 1.2 eV, it missed the refractive index measured below the gap by 3% on average, while Abbe numbers were about a quarter too high, and absorption near the edge was often only half the measured."}, "notes": ["Local fields, which are strong in a molecule or a molecular ion, would lower the index most along its bonds, and can halve the birefringence. If p, d or f levels of Po form a band edge, spin–orbit coupling mixes them, which can brighten a weak or forbidden transition, though not one that parity forbids, and can shrink the spread between polarisations.", "The onsets share the error of HSE06's gap. We have no test against measurement on compounds of Po or At, and in our tests on 56 of Tl, Pb or Bi, HSE06 without spin–orbit coupling missed the measured gap by 0.5 eV on average, and was usually too wide.", "Coordinates of k are in the reciprocal axes of the conventional cell.", "The remaining notes are on the crystal's structure and ground state.", "Nearly all the compounds of Po from which the hull is built are copies of like elements' compounds, so a missing competing phase is likelier than usual.", "Without spin–orbit coupling, the gap in r²SCAN+rVV10 of a compound of Pb, Bi or Po can be far wider than the real one, as it is in PbTe and Bi₂Te₃.", "With spin–orbit coupling a gap in r²SCAN+rVV10 is usually too narrow, so it needn't be nearer the real one than the gap without."], "caution": "Some of these results are doubtful; see the notes after them.", "structure": {"cell": {"a": 11.398, "b": 9.023, "c": 7.794, "beta": 115.71}, "sites": [["K", "4i", 0.2623, 0, 0.6219], ["Po", "2a", 0, 0, 0], ["Cl", "4i", 0.2245, 0, 0.9861], ["Cl", "4i", 0.4224, 0, 0.3671], ["Cl", "8j", 0.085, 0.1983, 0.2711]], "relaxed_in": "r²SCAN+rVV10", "starting_structure": "a guess, made by putting other elements into another crystal's structure, with its cell estimated from like compounds, by learned potentials and a fit to DFT's volumes"}, "values": {"refractive_index_at_long_wavelengths": 1.82, "electronic_permittivity": 3.31, "refractive_index_at_589_nm": 1.88, "refractive_index_at_589_nm_by_polarisation": {"along b": 1.78, "at 23° from a": 1.79, "at 49° from c": 2.07}, "birefringence_at_long_wavelengths": 0.246, "birefringence_at_589_nm": 0.289, "abbe_number": 18, "onset_of_direct_absorption_at_1_per_μm_eV": 4.11, "onset_above_band_gap_eV": 0.01, "onset_of_direct_absorption_at_10_per_μm_eV": 4.55, "direct_absorption_at_589_nm_per_μm": 0, "efficiency_of_an_ideal_solar_cell_0.5_μm_thick_by_direct_absorption_percent": 0.0}, "ground_state": {"method": "r²SCAN+rVV10", "program": "dft", "energy_above_hull_meV_per_atom": 52, "magnetic_order": "none"}, "notes_on_the_results": {"notes": ["Every transition is moved up by 0.86 eV, which makes the least direct gap 4.11 eV, as in HSE06. That is also its band gap, to within 0.02 eV.", "The transition across r²SCAN+rVV10's least direct gap, at a point near k = (0.28, 0, −0.34), is weak: its Kane energy 2|p|²/m is 0.30 eV, as a mean over polarisations. The first transition at that point whose mean Kane energy is 1 eV or more lies 0.98 eV higher.", "Some polarisation reaches 1 per μm at 4.11 eV, and each has done so by 4.70 eV. But they don't all reach it at once until 4.91 eV.", "Up to 11 eV, the mean ε₂, smoothed by 0.1 eV, has peaks of 6.5 at 5.3 eV, 7.9 at 6.7 eV and 2.4 at 9.2 eV.", "Spin–orbit coupling, which is left out, narrows the least direct gap by 0.90 eV, and may move the onsets by as much. A solar cell's efficiency could be far from this one."]}, "run_times": {"this_property": ["HSE06 single point with band energies (11 atoms, 18 k-points, bands at 7 k-points): 31 s on 16 vCPUs (Intel Xeon).", "r²SCAN+rVV10 single point with independent-particle optics, 2 runs (11 atoms, 48 k-points): 2.0 min (1 k-point for the optics, 26 empty bands) and 17 min (63 empty bands, k·p interpolation between the k-points) on 4 vCPUs (Intel Xeon).", "Together these used 84 vCPU-minutes."]}}